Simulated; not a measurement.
{"formula": "CaHfRh", "space_group": "P4/nmm", "property": "plasma frequency and Fermi velocity", "method": {"name": "r²SCAN", "program": "The DFT code and BoltzTraP2 26.3.1", "known_error": "In our tests on 28 metals, its plasma frequencies missed the measured ones by 13% in the median and were mostly too high, most of all in the magnets Fe and FeSn, at 1.7 and 2.6 times the measured."}, "notes": ["BoltzTraP2 interpolated the bands from 2277 irreducible k-points. The sums over the Fermi surface are at 300 K, without spin–orbit coupling. The plasma frequency is Drude's, unscreened. All electrons are taken to have one mean free path λ, which isn't calculated. Correlations that make electrons heavier are left out."], "values": {"plasma_frequency_eV": 3.0, "rms_fermi_velocity_1e5_m_per_s": 2.96, "resistivity_times_mean_free_path_1e-16_ohm_m2": 17.6, "lowest_plasma_frequency_eV": 2.06, "highest_plasma_frequency_eV": 3.38, "resistivity_times_mean_free_path_along_best_axis_1e-16_ohm_m2": 14.1, "resistivity_times_mean_free_path_along_worst_axis_1e-16_ohm_m2": 34.8}, "structure": {"origin_choice": 2, "cell": {"a": 4.499, "c": 7.261}, "sites": [["Ca", "2c", 0.25, 0.25, 0.3655], ["Hf", "2a", 0.75, 0.25, 0], ["Rh", "2c", 0.25, 0.25, 0.8097]], "relaxed_in": "r²SCAN", "starting_structure": "a calculated one from the Alexandria database"}, "ground_state": {"method": "r²SCAN", "program": "dft", "energy_above_hull_meV_per_atom": 87, "magnetic_order": "none"}, "notes_on_the_results": {"notes": ["The plasma frequency is 3.38 eV in the ab plane and 2.06 along c, with a root mean square of 3.00. On their own k-mesh, these sums have 0.96 states per eV and atom at the Fermi level.", "The resistivity times λ is 14.1 × 10⁻¹⁶ Ω m² in the ab plane and 34.8 along c, with a harmonic mean of 17.6."]}, "run_times": {"this_property": ["r²SCAN single point with band energies, 2 runs (6 atoms, 294 k-points): 21 s (bands at 65 k-points) and 21 s (bands at 147 k-points) on 4 vCPUs (AMD EPYC).", "r²SCAN single point with band energies, 8 runs (6 atoms, 294 k-points): from 9 s (bands at 320 k-points) to 19 s (bands at 1,138 k-points) on 16 vCPUs (AMD EPYC), summing to 96 s.", "BoltzTraP2, band interpolation and Boltzmann transport, 5 runs (6 atoms, 4 bands): from 3 s (354 irreducible k-points) to 51 s (2,277 irreducible k-points) on 4 vCPUs (AMD EPYC), summing to 69 s.", "Together these used 33 vCPU-minutes."]}}